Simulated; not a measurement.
{"formula": "Co3Pd5", "space_group": "P4/mmm", "property": "shifts of the vibrations at Γ with pressure", "method": {"name": "harmonic modes at Γ, from force constants by displacements in r²SCAN, in cells with 2% less and more volume, with the shape and atoms relaxed, in the same magnetic order", "program": "The DFT code, with our own scripts for the modes and their slopes", "known_error": "In our only test on a metal, Sb, the slope was nearly twice the measured one, while in 14 insulators without moments, half of 62 measured slopes, all under 10 cm⁻¹ per GPa, were met within 0.4."}, "notes": ["A Grüneisen parameter is −d ln ν/d ln V, and a slope is that times the frequency over the bulk modulus, both at zero pressure and 0 K.", "In our tests, two codes' Grüneisen parameters differed by up to 0.15 for lines above 170 cm⁻¹, and mostly by up to 0.4 for those from 90 to 150, and none under 90 was compared. For a line near 90 cm⁻¹ that pressure softens fast, they were −5.9 and −4.4.", "In our tests on 20 non-magnetic metals in r²SCAN, 1.5 times the k-points along each axis changed the highest line's Grüneisen parameter by 3% or less in 18, and by 10 and 14% in the other two.", "The k-points can move a metal's low modes far: in our tests a denser mesh raised one by half in one metal, and made a large imaginary one real in another.", "The remaining notes are on the crystal's structure and ground state.", "r²SCAN puts the magnetic metals Cr, Fe and Co too low in energy beside many of their compounds, so one that has been made can seem unstable, most of all where that element is among its competing phases.", "r²SCAN can give a metal moments that are too large, or that the real one lacks, and can choose the wrong order."], "caution": "Some of these results are doubtful; see the notes after them.", "values": {"highest_mode_slope_cm-1_per_GPa": 3.0, "highest_mode_gruneisen_parameter": 2.21, "least_gruneisen_parameter_of_modes_from_50_cm-1": 2.1, "modes": [{"frequency_cm-1": 61, "symmetry": "Eu", "allowed_in": "infrared", "gruneisen_parameter": 2.6, "slope_cm-1_per_GPa": 0.9, "kinetic_energy_and_motion": "Pd 74%, Co 26%"}, {"frequency_cm-1": 62, "symmetry": "Eg", "allowed_in": "Raman", "gruneisen_parameter": 2.8, "slope_cm-1_per_GPa": 1.0, "kinetic_energy_and_motion": "Pd 86%"}, {"frequency_cm-1": 98, "symmetry": "A1g", "allowed_in": "Raman", "gruneisen_parameter": 2.3, "slope_cm-1_per_GPa": 1.3, "kinetic_energy_and_motion": "Pd 89%"}, {"frequency_cm-1": 100, "symmetry": "A2u", "allowed_in": "infrared", "gruneisen_parameter": 2.6, "slope_cm-1_per_GPa": 1.4, "kinetic_energy_and_motion": "Pd 77%, Co 23%"}, {"frequency_cm-1": 102, "symmetry": "Eu", "allowed_in": "infrared", "gruneisen_parameter": 2.9, "slope_cm-1_per_GPa": 1.7, "kinetic_energy_and_motion": "Pd 95%"}, {"frequency_cm-1": 108, "symmetry": "Eg", "allowed_in": "Raman", "gruneisen_parameter": 2.8, "slope_cm-1_per_GPa": 1.7, "kinetic_energy_and_motion": "Pd 91%"}, {"frequency_cm-1": 160, "symmetry": "A2u", "allowed_in": "infrared", "gruneisen_parameter": 2.7, "slope_cm-1_per_GPa": 2.4, "kinetic_energy_and_motion": "Pd 90%"}, {"frequency_cm-1": 163, "symmetry": "Eg", "allowed_in": "Raman", "gruneisen_parameter": 2.4, "slope_cm-1_per_GPa": 2.2, "kinetic_energy_and_motion": "Co 78%, Pd 22%"}, {"frequency_cm-1": 166, "symmetry": "Eu", "allowed_in": "infrared", "gruneisen_parameter": 2.1, "slope_cm-1_per_GPa": 2.0, "kinetic_energy_and_motion": "Co 72%, Pd 28%"}, {"frequency_cm-1": 173, "symmetry": "A1g", "allowed_in": "Raman", "gruneisen_parameter": 2.67, "slope_cm-1_per_GPa": 2.6, "kinetic_energy_and_motion": "Pd 92%"}, {"frequency_cm-1": 174, "symmetry": "Eu", "allowed_in": "infrared", "gruneisen_parameter": 2.35, "slope_cm-1_per_GPa": 2.3, "kinetic_energy_and_motion": "Co 71%, Pd 29%"}, {"frequency_cm-1": 233, "symmetry": "A2u", "allowed_in": "infrared", "gruneisen_parameter": 2.28, "slope_cm-1_per_GPa": 3.0, "kinetic_energy_and_motion": "Co 70%, Pd 30%"}, {"frequency_cm-1": 245, "symmetry": "A1g", "allowed_in": "Raman", "gruneisen_parameter": 2.22, "slope_cm-1_per_GPa": 3.0, "kinetic_energy_and_motion": "Co 81%, Pd 19%"}, {"frequency_cm-1": 246, "symmetry": "A2u", "allowed_in": "infrared", "gruneisen_parameter": 2.21, "slope_cm-1_per_GPa": 3.0, "kinetic_energy_and_motion": "Co 72%, Pd 28%"}], "bulk_modulus_GPa": 178, "percent_change_of_axes_for_1_percent_of_volume": {"a": 0.32, "c": 0.36}}, "structure": {"cell": {"a": 2.688, "c": 15.078}, "sites": [["Co", "1a", 0, 0, 0], ["Co", "2h", 0.5, 0.5, 0.377], ["Pd", "1b", 0, 0, 0.5], ["Pd", "2g", 0, 0, 0.2583], ["Pd", "2h", 0.5, 0.5, 0.1193]], "relaxed_in": "r²SCAN", "starting_structure": "a calculated one from the Alexandria database"}, "ground_state": {"method": "r²SCAN", "program": "dft", "energy_above_hull_meV_per_atom": 23, "magnetic_order": "ferromagnetic"}, "notes_on_the_results": {"notes": ["If it's really a metal, free electrons largely hide the infrared lines.", "Its harmonic spectrum, by frozen waves, isn't settled, since shifts of the atoms by about 0.003 Å changed the energy or the moments by more than harmonic forces allow. So its stability isn't known, and the same may have spoilt the numbers here."]}, "run_times": {"this_property": ["r²SCAN relaxation in a fixed cell, 7 runs (8 atoms, 784 k-points, spin-polarised): from 12 s (1 step) to 26 s (3 steps) on 16 vCPUs (AMD EPYC), summing to 2.5 min.", "r²SCAN finite-difference Γ-point phonons with their ground state, 3 runs (8 atoms, 784 k-points, spin-polarised): 6.8 to 14 min each on 16 vCPUs, summing to 33 min.", "Together these used 9.5 vCPU-hours."]}}